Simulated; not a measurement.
{"formula": "Ca2MnIr4Ga3", "space_group": "P-4m2", "property": "relaxed structure and formation energy", "method": {"name": "r²SCAN", "program": "our DFT code", "known_error": "On magnetic metals in our tests, it missed measured formation enthalpies by 0.08 eV per atom and volumes by 2% on average. Its competing phases and elements may have used any of our builds. Put on one zero, their energies agreed within 0.13 meV per atom in nine of ten, but about one magnetic run in fifty ended in another state."}, "notes": ["A learned potential took the relaxation's first steps, and DFT finished it. No distortion of lower symmetry was looked for, except any that an order of spins or orbitals brings, so the crystal may be unstable against one.", "The values with spin–orbit coupling rest on a further run, with no atom moved and the spins started along c. All the others leave it out. In our tests on six compounds, our DFT code and VASP differed by 0.01 eV per atom on average in the coupling's effect on the formation energy.", "The hull is built from a list of measured and predicted phases of these elements, in the same method. Most of those were relaxed by a learned potential and then loosely by DFT, which in a few left the potential's cell as it was.", "In our tests the cohesive energies of 22 transition metals missed by 0.4 eV per atom on average, and a compound carries its elements' errors in proportion.", "The states at the Fermi level are averaged over about 0.1 eV.", "A label such as Ir1 counts that element's sites, in the structure's order.", "Our list of phases has no other structure of this formula, so none was compared.", "r²SCAN can give a metal moments that are too large, or that the real one lacks, and can choose the wrong order."], "values": {"formation_energy_eV_per_atom": -0.599, "energy_above_hull_meV_per_atom": 27, "cohesive_energy_eV_per_atom": 5.04, "band_gap_eV": 0.0, "states_at_fermi_level_per_eV_per_atom": 0.33, "unenhanced_sommerfeld_coefficient_mJ_per_K2_per_mol_of_atoms": 0.77, "density_g_per_cm3": 10.2, "volume_Å3_per_atom": 18.12, "magnetic_order": "antiferromagnetic", "kind_of_order_is_decided_in_this_method": true, "net_moment_μB_per_formula_unit": 0.0, "formation_energy_with_spin_orbit_eV_per_atom": -0.579, "band_gap_with_spin_orbit_eV": 0.0, "states_at_fermi_level_with_spin_orbit_per_eV_per_atom": 0.37, "dimensions_of_bonding": 3, "is_polar": false, "nearest_neighbours_Å": {"Ir–Ga": 2.46, "Mn–Ir": 2.5, "Ca–Ga": 3.19}, "neighbours": {"Ca": "6 Ga (4 at 3.19 and 2 at 3.39 Å), 8 Ir (4 at 3.24 and 4 at 3.25 Å) and 2 Mn at 3.39 Å", "Mn": "4 Ir at 2.50 Å, 4 Ga at 2.97 Å and 4 Ca at 3.39 Å [distorted cuboctahedron]", "Ir1 and Ir2": "4 Ga at 2.48 Å, 4 Ir at 2.97 Å and 4 Ca at 3.24 Å [distorted cuboctahedron]", "Ir3": "3 Ga (1 at 2.46 and 2 at 2.50 Å), 2 Mn at 2.50 Å and 4 Ca at 3.25 Å", "Ga1": "4 Ir at 2.50 Å, 4 Mn at 2.97 Å and 4 Ca at 3.39 Å [distorted cuboctahedron]", "Ga2": "5 Ir (1 at 2.46 and 4 at 2.48 Å) and 4 Ca at 3.19 Å"}, "shortest_distances_of_other_pairs_Å": {"Ga–Ga": 3.97}, "lowest_mixture_of_other_formulas": [{"formula": "CaIr2Ga2", "space_group": "P4/nmm", "share_of_atoms": 0.5, "formation_energy_eV_per_atom": -0.661, "structure_is_from": "OQMD"}, {"formula": "CaIrGa", "space_group": "Pnma", "share_of_atoms": 0.3, "formation_energy_eV_per_atom": -0.673, "structure_is_from": "OQMD"}, {"formula": "MnIr", "space_group": "P4/mmm", "share_of_atoms": 0.2, "formation_energy_eV_per_atom": -0.471, "structure_is_by_analogy": true}], "energy_above_that_mixture_meV_per_atom": 27}, "structure": {"cell": {"a": 4.204, "c": 10.254}, "sites": [["Ca", "2g", 0, 0.5, 0.2591], ["Mn", "1a", 0, 0, 0], ["Ir", "1c", 0.5, 0.5, 0.5], ["Ir", "1d", 0, 0, 0.5], ["Ir", "2g", 0, 0.5, 0.8685], ["Ga", "1b", 0.5, 0.5, 0], ["Ga", "2g", 0, 0.5, 0.6283]], "relaxed_in": "r²SCAN", "before_relaxation": {"source": "a calculated one from the Alexandria database", "space_group": "P-4m2", "cell": {"a": 4.191, "c": 10.539}, "sites": [["Ca", "2g", 0, 0.5, 0.2593], ["Mn", "1a", 0, 0, 0], ["Ir", "1c", 0.5, 0.5, 0.5], ["Ir", "1d", 0, 0, 0.5], ["Ir", "2g", 0, 0.5, 0.8666], ["Ga", "1b", 0.5, 0.5, 0], ["Ga", "2g", 0, 0.5, 0.6306]]}}, "notes_on_the_results": {"notes": ["The formation energy is relative to fcc Ca, antiferromagnetic δ-Mn (lower in r²SCAN than its usual form), fcc Ir and α-Ga."]}, "run_times": {"relaxation_and_ground_state": ["The learned potential PET-OMat, first guess at the structure, which DFT may not use (10 atoms): 9 s on 4 vCPUs (AMD EPYC).", "Our DFT code, r²SCAN single point, 3 runs (10 atoms, spin-polarised): from 30 s (64 k-points) to 66 s (324 k-points, light settings) on 4 vCPUs (Intel Xeon), summing to 2.5 min.", "Our DFT code, r²SCAN single point, 8 runs (spin-polarised): from 21 s (20 atoms, 128 k-points, light settings) to 75 s (40 atoms, 81 k-points, light settings) on 16 vCPUs, summing to 5.2 min.", "Our DFT code, r²SCAN relaxation, 2 runs (spin-polarised, 6 steps): 31 s (10 atoms, 200 k-points) and 50 s (20 atoms, 100 k-points) on 16 vCPUs (Intel Xeon).", "Our DFT code, r²SCAN single point with band energies (20 atoms, 294 k-points, bands at 72 k-points, spin-polarised): 69 s on 16 vCPUs (Intel Xeon).", "Our DFT code, r²SCAN single point with density of states (20 atoms, 75 k-points, 600-point k-mesh for the density of states, spin-polarised): 85 s on 16 vCPUs (Intel Xeon).", "Our DFT code, r²SCAN+SOC single point with density of states (20 atoms, 75 k-points, 600-point k-mesh for the density of states): 3.0 min on 16 vCPUs (Intel Xeon).", "Together these used 3.4 vCPU-hours."]}}